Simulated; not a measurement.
{"formula": "Pd8SbP2", "space_group": "C2/m", "property": "orbital make-up of the electronic states", "method": {"name": "r²SCAN, with Löwdin's projections of the states", "program": "our DFT code", "known_error": "In our tests on 61 crystals, our DFT code and VASP agreed within 0.05 eV on a centre and 1 point on a share nine times in ten, but another choice of orbitals often changes a share by 10 to 60% of itself, and typically moves a centre by 0.1 eV, or by 0.3 for an early metal's d and 0.7 for a metal's p."}, "notes": ["Our DFT code projects the states on free atoms' orbitals, made orthogonal by Löwdin's method, and our own script averages over energy, so counts and shares are approximate.", "A shell's centre is the mean energy of the middle 80% of its filled states, over all its element's atoms, and its marks are the means around their 10% and 90% points. Its count includes its share of the bonds, so a formally empty shell has one too.", "Energies are from the Fermi level, and states are counted down to −12 eV, or −17 for Sb 5s, Sb 5p and P 3p. A shell may have gaps between its marks, so its centre is a mean and needn't be a level. Weight in a distant band can pull a mark far out, and the centre too.", "Densities of states are of both spins, and are converged to about 5%, except beside narrow peaks and in dips. Those at the Fermi level are averaged over about 0.1 eV, so beside a steep edge they take in its tail.", "The rest of the states lies in shells that aren't named, such as most elements' outer s, or in no orbital, as between the atoms. Most metals' empty p shells aren't projected on, so their neighbours' counts and shares take in part of that weight.", "These states are calculated without spin–orbit coupling, which would split Sb 5p."], "values": {"filled_shells": {"Pd 4d": {"electrons_per_atom": 9.2, "centre_eV": -3.27, "lower_mark_eV": -5.6, "upper_mark_eV": -1.4}, "Sb 5s": {"electrons_per_atom": 1.6, "centre_eV": -10.36, "lower_mark_eV": -11.2, "upper_mark_eV": -3.2}, "Sb 5p": {"electrons_per_atom": 3.3, "centre_eV": -4.38, "lower_mark_eV": -6.4, "upper_mark_eV": -0.8}, "P 3p": {"electrons_per_atom": 3.4, "centre_eV": -5.41, "lower_mark_eV": -7.0, "upper_mark_eV": -1.1}}, "states_at_the_fermi_level_per_eV_per_atom": 0.32, "mean_states_per_eV_per_atom_in_ranges_from_the_fermi_level": {"−1.5 to 0 eV": 0.65, "−0.3 to 0 eV": 0.36, "0 to 0.3 eV": 0.28, "0 to 1.5 eV": 0.37}, "shares_at_the_fermi_level_percent": {"Pd 4d": 52, "P 3p": 22, "Sb 5p": 10, "Sb 5s": 2, "the rest": 14}, "states_at_the_fermi_level_per_eV_per_atom_of_its_element": {"Pd 4d": 0.23, "Sb 5s": 0.069, "Sb 5p": 0.35, "P 3p": 0.38}}, "structure": {"cell": {"a": 14.658, "b": 4.014, "c": 6.238, "beta": 113.79}, "sites": [["Pd", "4i", 0.0948, 0, 0.481], ["Pd", "4i", 0.1818, 0, 0.9757], ["Pd", "4i", 0.3091, 0, 0.6834], ["Pd", "4i", 0.4602, 0, 0.2361], ["Sb", "2a", 0, 0, 0], ["P", "4i", 0.3194, 0, 0.3228]], "relaxed_in": "r²SCAN", "starting_structure": "a calculated one from the Alexandria database"}, "ground_state": {"method": "r²SCAN", "program": "our DFT code", "energy_above_hull_meV_per_atom": 26, "magnetic_order": "none"}, "notes_on_the_results": {"notes": ["Within 1.5 eV of the Fermi level the density of states, per eV and atom and averaged over about 0.1 eV, is highest (1.57) at the lower end of that range. Within 1.5 eV of the Fermi level it is lowest (0.27) at +0.15 eV.", "The remaining notes are on the crystal's structure and ground state.", "Another structure of this formula, one from Alexandria in space group C2/m too but with its atoms arranged differently, lies 20 meV per atom below the crystal."]}, "run_times": {"this_property": ["Our DFT code, r²SCAN single point with density of states (11 atoms, 486 k-points, 3,468-point k-mesh for the density of states): 1.8 min on 16 vCPUs (Intel Xeon)."]}}